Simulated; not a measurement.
{"formula": "Y5CSe4", "space_group": "I4/m", "property": "electric field gradients and quadrupole couplings", "method": {"name": "r²SCAN", "program": "dft", "known_error": "In our tests on 74 crystals, 83 quadrupole couplings of various elements lay typically 10% from the measured ones, and within 25% four times in five, though small ones can be far off."}, "notes": ["The gradients are for atoms at rest. Vzz is the tensor's principal value of largest size. A site's number counts its element's sites in the structure's order."], "caution": "Some of these results are doubtful; see the notes after them.", "structure": {"cell": {"a": 8.943, "c": 5.654}, "sites": [["Y", "2a", 0, 0, 0], ["Y", "8h", 0.2386, 0.4099, 0], ["C", "2b", 0, 0, 0.5], ["Se", "8h", 0.0925, 0.6949, 0]], "relaxed_in": "r²SCAN", "starting_structure": "a calculated one from the Open Quantum Materials Database"}, "values": {"sites": {"Y1": {"Vzz_1e21_V_per_m2": -4.04, "asymmetry": 0.0}, "Y2": {"Vzz_1e21_V_per_m2": -4.27, "asymmetry": 0.23}, "C": {"Vzz_1e21_V_per_m2": 1.89, "asymmetry": 0.0, "Vzz_axis": "along c"}, "Se": {"Vzz_1e21_V_per_m2": 3.01, "asymmetry": 0.33}}}, "ground_state": {"method": "r²SCAN", "program": "dft", "energy_above_hull_meV_per_atom": 29, "magnetic_order": "none"}, "notes_on_the_results": {"notes": ["By Löwdin's projections, C's p orbital along the axis of Vzz holds 1.08 electrons, and the two across it 1.20 each on average. These counts move charge from anions to cations, so they compare only between sites with like neighbours, and to about 0.03 electron. In our tests an imbalance of under 0.2 electron followed the gradient poorly.", "At Y1, Y2 and Se, a coarser mesh of k-points may change the gradient by up to a quarter, or by 0.04 × 10²¹ V/m² where it is small."]}, "run_times": {"this_property": ["r²SCAN single point with electric field gradients, 2 runs (10 atoms): 10 s (864 k-points) and 20 s (2,048 k-points) on 16 vCPUs (AMD EPYC).", "r²SCAN single point (10 atoms, 384 k-points): 26 s on 4 vCPUs (AMD EPYC).", "Together these used 9.7 vCPU-minutes."]}}